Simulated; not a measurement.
{"formula": "K2Cd(SeCN)4·2H2O", "space_group": "C2/c", "property": "spin–orbit splittings at the band edges", "method": {"name": "r²SCAN with spin–orbit coupling", "program": "dft", "known_error": "In our tests on 11 semiconductors with no atom heavier than tellurium, r²SCAN's split-off energies were typically 5% under the measured ones (in Carrier and Wei, arXiv:cond-mat/0403409), while its gaps are usually too narrow, and its spin splittings have had only one test against measurement (Sakano et al., arXiv:1205.3005)."}, "notes": ["The bands, and so the gap, were made self-consistent with spin–orbit coupling, with no atom moved.", "The crystal has an inversion, which with time reversal keeps every level twofold, so no band's spins are split.", "Coordinates of k are in the reciprocal axes of the conventional cell.", "The remaining notes are on the crystal's structure and ground state.", "The gap in r²SCAN+rVV10 is typically 20 to 30% too narrow, by our tests."], "values": {"r²SCAN_gap_without_the_coupling_eV": 3.37, "r²SCAN_gap_with_the_coupling_eV": 3.36, "valence_top_at": "zone-boundary point k = (1, 0, 0)", "conduction_bottom_at": "Γ", "valence_spin_splitting_meV": 0, "valence_spin_splitting_coefficient_α_eV_Å": 0, "conduction_spin_splitting_meV": 0, "conduction_spin_splitting_coefficient_α_eV_Å": 0}, "structure": {"cell": {"a": 21.472, "b": 4.297, "c": 17.79, "beta": 112.39}, "sites": [["K", "8f", 0.1777, 0.0718, 0.0536], ["Cd", "4e", 0, 0.5474, 0.25], ["C", "8f", 0.0624, 0.325, 0.6025], ["C", "8f", 0.1558, 0.3494, 0.386], ["O", "8f", 0.2389, 0.3404, 0.7878], ["N", "8f", 0.1101, 0.4311, 0.5958], ["N", "8f", 0.1861, 0.4564, 0.4499], ["H", "8f", 0.1907, 0.3589, 0.7717], ["H", "8f", 0.2458, 0.1486, 0.7609], ["Se", "8f", 0.0095, 0.1469, 0.885], ["Se", "8f", 0.1098, 0.1831, 0.2866]], "relaxed_in": "r²SCAN+rVV10", "starting_structure": "a measured one from the Crystallography Open Database"}, "ground_state": {"method": "r²SCAN+rVV10", "program": "dft", "energy_above_hull_meV_per_atom": 232, "magnetic_order": "none"}, "notes_on_the_results": {"notes": ["Without the coupling, neither edge is a threefold level that lies clear of the other bands, so no split-off energy is given."]}, "run_times": {"this_property": ["r²SCAN single point, 2 runs (42 atoms): 9 s (20 k-points) and 22 s (54 k-points) on 16 vCPUs (AMD EPYC).", "r²SCAN single point with band energies, 2 runs (42 atoms, 20 k-points): 14 s (bands at 10 k-points) and 25 s (bands at 36 k-points) on 16 vCPUs (AMD EPYC).", "r²SCAN+SOC single point with band energies (42 atoms, 20 k-points, with a search for the band edges over many further k-points): 41 s on 16 vCPUs (AMD EPYC).", "Together these used 30 vCPU-minutes."]}}